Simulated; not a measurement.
{"formula": "Na2AuZn3", "space_group": "R-3m", "property": "Mössbauer parameters", "of": {"nucleus": "197Au"}, "method": {"name": "r²SCAN", "program": "dft", "known_error": "Those of linear gold(I) were 11 to 38% too small, and those of square-planar gold(III) up to 1.9 mm/s off, most of all where the measured one is near zero."}, "notes": ["Spin–orbit coupling is left out, which can move the gradients at and beside Au. In our tests it moved some heavy elements' by next to nothing, and Bi's in Bi₂Se₃ by over half.", "The line was fitted to shifts from −1.47 to +2.45 mm/s, so one outside that range may be further off."], "caution": "The crystal's structure or ground state is in some doubt; see the notes after the results.", "structure": {"cell": {"a": 5.33, "c": 13.374}, "sites": [["Na", "6c", 0, 0, 0.3728], ["Au", "3a", 0, 0, 0], ["Zn", "9d", 0.5, 0, 0.5]], "relaxed_in": "r²SCAN", "starting_structure": "a calculated one from the Alexandria database"}, "values": {"sites": {"Au": {"isomer_shift_mm_per_s": null, "quadrupole_splitting_mm_per_s": -1.29, "Vzz_1e21_V_per_m2": -12.2, "asymmetry": 0, "Vzz_axis": "along c"}}}, "ground_state": {"method": "r²SCAN", "program": "dft", "energy_above_hull_meV_per_atom": 33, "magnetic_order": "none"}, "notes_on_the_results": {"notes": ["The parameters are for atoms at rest. Velocities are for the γ ray of 77.3 keV. The splitting has the sign of eQVzz, for the ground level's tabulated quadrupole moment Q of +547 mb (Stone, IAEA, INDC(NDS)-0833, 2021).", "At Au the isomer shift comes out as +4.17 mm/s.", "By Löwdin's projections in the DFT code, Au's d orbitals hold 9.81 electrons, and dxy + dx²−y² − (dxz + dyz)/2 − dz² is +0.05, with z along the axis of Vzz. These counts move charge from anions to cations, so they compare only between sites with like neighbours, and to about 0.03 electron. A positive imbalance makes Vzz more positive, but uneven p orbitals, which aren't counted, often outweigh it.", "The isomer shift is against a source in Pt, from the density at the nucleus by a straight line that is fitted to the measured shifts of 12 sites. It misses those by nearly a fifth of their range, so the shift isn't given as a value.", "The remaining notes are on the crystal's structure and ground state.", "The crystal lies 33 meV per atom above another structure of this formula, one built by analogy with a form of Na₂PtZn₃, in space group P6_3/mmc."]}, "run_times": {"this_property": ["r²SCAN single point with electric field gradients (6 atoms, 16×16×16 k-mesh): 90 s on 4 vCPUs (Intel Xeon).", "r²SCAN single point with electric field gradients on a coarser k-mesh as a check (6 atoms, 12×12×12 k-mesh): 12 s on 4 vCPUs (Intel Xeon).", "r²SCAN single point (6 atoms, 1,024 k-points): 27 s on 4 vCPUs (Intel Xeon).", "Together these used 8.6 vCPU-minutes."]}}